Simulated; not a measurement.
{"formula": "Zr4ZnSi", "space_group": "P4/mcc", "property": "Bader charges", "method": {"name": "r²SCAN, with Bader's analysis of the density", "program": "our DFT code", "known_error": "In our tests on over 100 crystals, our DFT code's and VASP's mean charges of an element differed by 0.01 e in the median, and by about 0.3 e at most, in perchlorates, where our DFT code's match a calculation with all the electrons."}, "notes": ["A Bader charge is not an oxidation state: in a salt it's usually smaller, and in an alloy it also counts how the atoms share the space.", "Our own script averages the atoms' charges, and gives any maximum of the density on a bond between two like atoms of a non-metal or metalloid to those atoms.", "Electrons between the atoms, as in an electride, count as an atom's unless the density has a maximum there."], "values": {"mean_charges_e": {"Zr": 0.75, "Zn": -1.31, "Si": -1.68}, "mean_basin_volumes_Å3": {"Zr": 19.0, "Zn": 20.7, "Si": 21.8}}, "structure": {"cell": {"a": 6.696, "c": 5.284}, "sites": [["Zr", "8m", 0.1583, 0.3504, 0], ["Zn", "2a", 0, 0, 0.25], ["Si", "2c", 0.5, 0.5, 0.25]], "relaxed_in": "r²SCAN", "starting_structure": "a calculated one from the Alexandria database"}, "ground_state": {"method": "r²SCAN", "program": "our DFT code", "energy_above_hull_meV_per_atom": 23, "magnetic_order": "none"}, "run_times": {"this_property": ["Our DFT code, r²SCAN single point with Bader charges (12 atoms, 360 k-points): 35 s on 4 vCPUs (AMD EPYC)."]}}